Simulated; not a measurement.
{"formula": "ScMnCu4Ga2", "space_group": "P4/mmm", "property": "orbital make-up of the electronic states", "method": {"name": "r²SCAN, with Löwdin's projections of the states", "program": "our DFT code", "known_error": "In our tests on 61 crystals, our DFT code and VASP agreed within 0.05 eV on a centre and 1 point on a share nine times in ten, but another choice of orbitals often changes a share by 10 to 60% of itself, and typically moves a centre by 0.1 eV, or by 0.3 for an early metal's d and 0.7 for a metal's p."}, "notes": ["Our DFT code projects the states on free atoms' orbitals, made orthogonal by Löwdin's method, and our own script averages over energy, so counts and shares are approximate.", "A shell's centre is the mean energy of the middle 80% of its filled states, over all its element's atoms, and its marks are the means around their 10% and 90% points. Its count includes its share of the bonds, so a formally empty shell has one too.", "Energies are from the Fermi level, and states are counted down to −12 eV, or −17 for Sc 3d, Ga 4s and Ga 4p. A shell may have gaps between its marks, so its centre is a mean and needn't be a level. Weight in a distant band can pull a mark far out, and the centre too.", "Densities of states are of both spins, and are converged to about 5%, except beside narrow peaks and in dips. Those at the Fermi level are averaged over about 0.1 eV, so beside a steep edge they take in its tail.", "The rest of the states lies in shells that aren't named, such as most elements' outer s, or in no orbital, as between the atoms. Most metals' empty p shells aren't projected on, so their neighbours' counts and shares take in part of that weight.", "The d shell of Sc is wide enough to take in part of the neighbours' states, so its weight in the filled states and at the Fermi level can be too high.", "The remaining notes are on the crystal's structure and ground state.", "r²SCAN can give a metal moments that are too large, or that the real one lacks, and can choose the wrong order."], "values": {"filled_shells": {"Sc 3d": {"electrons_per_atom": 2.1, "centre_eV": -2.39, "lower_mark_eV": -6.0, "upper_mark_eV": -0.3}, "Mn 3d": {"electrons_per_atom": 5.6, "centre_eV": -3.14, "lower_mark_eV": -4.9, "upper_mark_eV": -1.2}, "Cu 3d": {"electrons_per_atom": 9.7, "centre_eV": -3.51, "lower_mark_eV": -4.5, "upper_mark_eV": -2.5}, "Ga 4s": {"electrons_per_atom": 1.3, "centre_eV": -7.16, "lower_mark_eV": -9.3, "upper_mark_eV": -2.1}, "Ga 4p": {"electrons_per_atom": 3.0, "centre_eV": -3.35, "lower_mark_eV": -6.3, "upper_mark_eV": -0.7}}, "states_at_the_fermi_level_per_eV_per_atom": 0.29, "mean_states_per_eV_per_atom_in_ranges_from_the_fermi_level": {"−1.5 to 0 eV": 0.43, "−0.3 to 0 eV": 0.34, "0 to 0.3 eV": 0.26, "0 to 1.5 eV": 0.31}, "shares_at_the_fermi_level_percent": {"Sc 3d": 26, "Ga 4p": 24, "Mn 3d": 17, "Cu 3d": 14, "Ga 4s": 2, "the rest": 16}, "states_at_the_fermi_level_per_eV_per_atom_of_its_element": {"Sc 3d": 0.6, "Mn 3d": 0.4, "Cu 3d": 0.081, "Ga 4s": 0.028, "Ga 4p": 0.28}}, "structure": {"cell": {"a": 4.274, "c": 6.02}, "sites": [["Sc", "1a", 0, 0, 0], ["Mn", "1d", 0.5, 0.5, 0.5], ["Cu", "4i", 0, 0.5, 0.2643], ["Ga", "1b", 0, 0, 0.5], ["Ga", "1c", 0.5, 0.5, 0]], "relaxed_in": "r²SCAN", "starting_structure": "a calculated one from the Open Quantum Materials Database"}, "ground_state": {"method": "r²SCAN", "program": "our DFT code", "energy_above_hull_meV_per_atom": 58, "magnetic_order": "ferromagnetic"}, "notes_on_the_results": {"notes": ["Within 1.5 eV of the Fermi level the density of states, per eV and atom and averaged over about 0.1 eV, is highest (0.50) at −0.70 eV. Within 1.5 eV of the Fermi level it is lowest (0.25) at +0.35 eV."]}, "run_times": {"this_property": ["Our DFT code, r²SCAN single point with density of states, 2 runs (8 atoms, 2,475-point k-mesh for the density of states, spin-polarised): 31 s (384 k-points) and 50 s (1,521 k-points) on 16 vCPUs (AMD EPYC)."]}}